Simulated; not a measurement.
{"formula": "YFe4Ga8", "space_group": "I4/mmm", "property": "magnetic moments under pressure", "method": {"name": "r²SCAN, from cells of slightly less and more volume with the shape and atoms relaxed, at 0 K", "program": "dft", "known_error": "In our tests of r²SCAN on three strongly magnetic metals, the net moment's fall with pressure was within 12% of the measured one in two of them, but three times too small in YFe₂, and in 29 crystals whose d ln m/d ln V was 1 or more, another meta-GGA found no magnetic order in half, and typically differed by a factor of two in the rest."}, "notes": ["The remaining notes are on the crystal's structure and ground state.", "r²SCAN puts the magnetic metals Cr, Fe and Co too low in energy beside many of their compounds, so one that has been made can seem unstable, most of all where that element is among its competing phases.", "r²SCAN can give a metal moments that are too large, or that the real one lacks, and can choose the wrong order."], "caution": "The crystal's structure or ground state is in some doubt; see the notes after the results.", "structure": {"cell": {"a": 8.715, "c": 5.065}, "sites": [["Y", "2a", 0, 0, 0], ["Fe", "8f", 0.25, 0.25, 0.25], ["Ga", "8i", 0.3411, 0, 0], ["Ga", "8j", 0.2733, 0.5, 0]], "relaxed_in": "r²SCAN", "starting_structure": "a calculated one from the Alexandria database"}, "values": {"log_moment_slope_with_log_volume": 1.23, "hydrostatic_bulk_modulus_GPa": 105}, "ground_state": {"method": "r²SCAN", "program": "dft", "energy_above_hull_meV_per_atom": 21, "magnetic_order": "antiferromagnetic", "kind_of_order_is_decided_in_this_method": false}, "notes_on_the_results": {"notes": ["With 2% less and more volume (steps of 0.02 in ln V), and the shape and atoms relaxed, in the same magnetic order, the pressure changes by +2.22 and −1.99 GPa, which is a bulk modulus of 105 GPa. Each 1% of volume changes a by 0.32% and c by 0.36%.", "The integral of the spin density's size, which is 0.83 μB per atom, changes by −2.50% when squeezed and by +2.43% when stretched, so d ln m/d ln V is 1.23.", "The remaining notes are on the crystal's structure and ground state.", "The magnetic order is undecided, since the lowest states are too close to rank with confidence.", "In its magnetic order, a distortion strains the crystal by up to 0.6% and shifts atoms by up to 0.04 Å, which is averaged out in the structure that is given."]}, "run_times": {"this_property": ["r²SCAN relaxation in a fixed cell, 6 runs (26 atoms, 224 k-points, spin-polarised): from 76 s (2 steps) to 2.8 min (5 steps) on 16 vCPUs, summing to 11 min."]}}